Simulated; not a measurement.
{"formula": "LaAgSi", "space_group": "Immm", "property": "plasma frequency and Fermi velocity", "method": {"name": "r²SCAN", "program": "The DFT code and BoltzTraP2 26.3.1", "known_error": "In our tests on 28 metals, its plasma frequencies missed the measured ones by 13% in the median and were mostly too high, most of all in the magnets Fe and FeSn, at 1.7 and 2.6 times the measured."}, "notes": ["BoltzTraP2 interpolated the bands from 12836 irreducible k-points. The sums over the Fermi surface are at 300 K, without spin–orbit coupling. The plasma frequency is Drude's, unscreened. All electrons are taken to have one mean free path λ, which isn't calculated. Correlations that make electrons heavier are left out."], "caution": "The crystal's structure or ground state is in some doubt; see the notes after the results.", "structure": {"cell": {"a": 4.416, "b": 7.738, "c": 8.3}, "sites": [["La", "4i", 0, 0, 0.2557], ["Ag", "4g", 0, 0.3211, 0], ["Si", "4h", 0, 0.3456, 0.5]], "relaxed_in": "r²SCAN", "starting_structure": "a calculated one from the Alexandria database"}, "values": {"plasma_frequency_eV": 1.7, "rms_fermi_velocity_1e5_m_per_s": 3.58, "resistivity_times_mean_free_path_1e-16_ohm_m2": 71.3, "lowest_plasma_frequency_eV": 1.46, "highest_plasma_frequency_eV": 1.93, "resistivity_times_mean_free_path_along_best_axis_1e-16_ohm_m2": 69.1, "resistivity_times_mean_free_path_along_worst_axis_1e-16_ohm_m2": 74.6}, "ground_state": {"method": "r²SCAN", "program": "dft", "energy_above_hull_meV_per_atom": 24, "magnetic_order": "none"}, "notes_on_the_results": {"notes": ["The plasma frequency is 1.93 eV along a, 1.67 along b and 1.46 along c, with a root mean square of 1.70. On their own k-mesh, these sums have 0.20 states per eV and atom at the Fermi level.", "The resistivity times λ is 69.1 × 10⁻¹⁶ Ω m² along b, 70.5 along a and 74.6 along c, with a harmonic mean of 71.3.", "The remaining notes are on the crystal's structure and ground state.", "The crystal lies 24 meV per atom above another structure of this formula, one built by analogy with a form of NdAgSi, in space group P6_3/mmc."]}, "run_times": {"this_property": ["r²SCAN single point with band energies (6 atoms, 320 k-points, bands at 98 k-points): 72 s on 4 vCPUs (Intel Xeon).", "r²SCAN single point with band energies, 18 runs (6 atoms, 320 k-points): from 8 s (bands at 231 k-points) to 22 s (bands at 1,834 k-points) on 16 vCPUs, summing to 4.8 min.", "BoltzTraP2, band interpolation and Boltzmann transport, 4 runs (6 atoms, 5 bands): from 4 s (98 irreducible k-points) to 15 s (1,619 irreducible k-points) on 4 vCPUs (AMD EPYC), summing to 27 s.", "BoltzTraP2, band interpolation and Boltzmann transport, 2 runs (6 atoms, 5 bands): 58 s (4,533 irreducible k-points) and 8.2 min (12,836 irreducible k-points) on 32 vCPUs (AMD EPYC).", "Together these used 6.3 vCPU-hours."]}}